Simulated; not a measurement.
{"formula": "Be2InO2(PO4)", "space_group": "C2/c", "property": "refractive index and optical absorption", "method": {"name": "r²SCAN by independent particles, moved to HSE06's gap, without excitons, local fields, phonons or spin–orbit coupling", "program": "dft", "known_error": "In our tests on 54 crystals with direct gaps over 1.2 eV, it missed the refractive index measured below the gap by 3% on average, while Abbe numbers were about a quarter too high, and absorption near the edge was often only half the measured."}, "notes": ["The remaining notes are on the crystal's structure and ground state.", "The gap in r²SCAN is typically 20 to 30% too narrow, by our tests."], "values": {"refractive_index_at_long_wavelengths": 1.67, "electronic_permittivity": 2.78, "refractive_index_at_589_nm": 1.68, "refractive_index_at_589_nm_by_polarisation": {"along a": 1.66, "along b": 1.67, "perpendicular to the ab plane": 1.72}, "birefringence_at_long_wavelengths": 0.053, "birefringence_at_589_nm": 0.056, "abbe_number": 60, "onset_of_direct_absorption_at_1_per_μm_eV": 5.77, "onset_above_band_gap_eV": 0.6, "onset_of_direct_absorption_at_10_per_μm_eV": 6.47, "direct_absorption_at_589_nm_per_μm": 0, "efficiency_of_an_ideal_solar_cell_0.5_μm_thick_by_direct_absorption_percent": 0.0}, "structure": {"cell": {"a": 9.49, "b": 10.426, "c": 4.966, "beta": 114.64}, "sites": [["Be", "8f", 0.2259, 0.0786, 0.3629], ["In", "4e", 0, 0.8934, 0.25], ["P", "4e", 0, 0.299, 0.25], ["O", "8f", 0.1015, 0.3738, 0.522], ["O", "8f", 0.1064, 0.2099, 0.1581], ["O", "8f", 0.1635, 0.0289, 0.5988]], "relaxed_in": "r²SCAN", "starting_structure": "a calculated one from the Alexandria database"}, "ground_state": {"method": "r²SCAN", "program": "dft", "energy_above_hull_meV_per_atom": 81, "magnetic_order": "none"}, "notes_on_the_results": {"notes": ["Every transition is moved up by 1.10 eV, which makes the least direct gap 5.18 eV, as in HSE06. That is also its band gap, to within 0.02 eV.", "The transition across r²SCAN's least direct gap, at Γ, is forbidden or nearly so: its Kane energy 2|p|²/m is under 0.01 eV. The first transition at that point whose mean Kane energy is 1 eV or more lies 0.99 eV higher.", "Direct absorption that is under 1 per μm, but can still matter in a thick piece, begins at the least direct gap of 5.18 eV.", "Some polarisation reaches 1 per μm at 5.44 eV, and at 6.22 eV all of them do, a spread of 0.78 eV. The first polarisation lies nearly perpendicular to the ab plane and the last along b, 90° apart.", "Up to 12 eV, the mean ε₂, smoothed by 0.1 eV, has peaks of 1.4 at 7.2 eV, 1.3 at 8.6 eV and 2.9 at 11.2 eV.", "The onsets share the error of HSE06's gap. In our tests on crystals other than halides to which it gave 4 to 6 eV, HSE06 missed 14 measured band gaps by 0.4 eV on average, nearly always too narrow, and 28 edges of absorption by as much, either way."]}, "run_times": {"this_property": ["HSE06 single point with band energies (20 atoms, 24 k-points, bands at 4 k-points): 21 s on 16 vCPUs (Intel Xeon).", "r²SCAN single point with independent-particle optics (20 atoms, 80 k-points, 20-point k-mesh for the optics, 111 bands, k·p interpolation between the k-points): 2.3 min on 4 vCPUs (Intel Xeon).", "r²SCAN single point with independent-particle optics (20 atoms, 80 k-points, 1 k-point for the optics, 32 empty bands): 58 s on 4 vCPUs (Intel Xeon).", "Together these used 19 vCPU-minutes."]}}